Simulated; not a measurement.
{"formula": "Nb3Si2", "space_group": "P4/mbm", "property": "phonon spectrum", "method": {"name": "harmonic phonons by finite displacements in r²SCAN", "program": "The DFT code for the forces and phonopy 4.13 for the interpolation, with our own scripts for the force constants and sums", "known_error": "In our tests on crystals that r²SCAN makes metals without moments, the entropy at 298 K was typically 2% from the measured one and at worst 13% too low (13 crystals), the highest optical frequency at Γ, without any longitudinal shift, typically 4% and at worst 14% (14), and the zone's boundary wasn't tested."}, "notes": ["The force constants are from frozen waves at 7 distinct wavevectors, on a superlattice that is at least 14 Å across.", "The electrons are smeared by 0.15 eV, which weakens any anomaly that comes from the Fermi surface.", "The sums over the modes are given whether or not the crystal survives to each temperature, and leave out anharmonicity, thermal expansion and the electrons' part.", "The k-points can move a metal's low modes far: in our tests a denser mesh raised one by half in one metal, and made a large imaginary one real in another.", "An instability that the Fermi surface causes between the calculated wavevectors could be missed, as could a weak one to a uniform strain.", "The Debye temperature is that of a Debye spectrum with the same mean frequency, and can lie far from the usual one, which rests on the sound waves.", "The dispersion's lines are in the reciprocal axes of the conventional cell, and run from Γ up to the wave that doubles the primitive cell. A point with * is interpolated, which is least sure for the lowest branches, and can make a real mode imaginary."], "structure": {"cell": {"a": 6.732, "c": 3.502}, "sites": [["Nb", "2a", 0, 0, 0], ["Nb", "4h", 0.1718, 0.6718, 0.5], ["Si", "4g", 0.3729, 0.8729, 0]], "relaxed_in": "r²SCAN", "starting_structure": "a calculated one from the Materials Project"}, "values": {"has_imaginary_modes": false, "highest_frequency_cm-1": 472, "optical_frequencies_at_gamma_cm-1": [89, 144, 161, 161, 161, 161, 170, 170, 176, 182, 186, 188, 188, 220, 220, 332, 332, 336, 353, 353, 359, 363, 367, 403, 403, 448, 472], "frequencies_at_zone_boundary_cm-1": {"X": [87, 87, 101, 101, 143, 143, 151, 151, 153, 153, 182, 182, 187, 187, 197, 197, 201, 201, 325, 325, 352, 352, 357, 357, 372, 372, 386, 386, 457, 457], "M": [110, 110, 129, 129, 132, 132, 139, 139, 165, 165, 172, 172, 184, 184, 185, 185, 221, 221, 331, 331, 348, 348, 357, 357, 368, 368, 383, 383, 461, 461], "R": [124, 124, 148, 148, 166, 166, 176, 176, 176, 176, 181, 181, 191, 191, 212, 212, 220, 220, 346, 346, 356, 356, 361, 361, 371, 371, 371, 371, 448, 448], "Z": [127, 127, 128, 148, 150, 161, 161, 165, 174, 174, 197, 197, 203, 207, 209, 227, 228, 228, 335, 340, 340, 346, 365, 365, 374, 374, 387, 387, 444, 447], "A": [136, 136, 150, 150, 157, 157, 165, 165, 177, 177, 177, 177, 184, 184, 199, 199, 230, 230, 329, 329, 361, 361, 366, 366, 366, 366, 374, 374, 450, 450]}, "dispersion_cm-1": {"(ζ, 0, 0)": {"ζ = 0": [0, 0, 0, 89, 144, 161, 161, 161, 161, 170, 170, 176, 182, 186, 188, 188, 220, 220, 332, 332, 336, 353, 353, 359, 363, 367, 403, 403, 448, 472], "ζ = 1/4*": [49, 54, 81, 105, 134, 148, 156, 156, 160, 161, 177, 178, 182, 189, 190, 194, 213, 215, 324, 330, 348, 351, 351, 362, 364, 370, 395, 397, 450, 467], "ζ = 1/2": [87, 87, 101, 101, 143, 143, 151, 151, 153, 153, 182, 182, 187, 187, 197, 197, 201, 201, 325, 325, 352, 352, 357, 357, 372, 372, 386, 386, 457, 457]}, "(ζ, ζ, 0)": {"ζ = 0": [0, 0, 0, 89, 144, 161, 161, 161, 161, 170, 170, 176, 182, 186, 188, 188, 220, 220, 332, 332, 336, 353, 353, 359, 363, 367, 403, 403, 448, 472], "ζ = 1/4*": [63, 76, 111, 111, 134, 144, 147, 153, 159, 163, 178, 178, 185, 185, 191, 198, 202, 220, 324, 331, 347, 351, 354, 361, 362, 376, 385, 394, 452, 465], "ζ = 1/2": [110, 110, 129, 129, 132, 132, 139, 139, 165, 165, 172, 172, 184, 184, 185, 185, 221, 221, 331, 331, 348, 348, 357, 357, 368, 368, 383, 383, 461, 461]}, "(0, 0, ζ)": {"ζ = 0": [0, 0, 0, 89, 144, 161, 161, 161, 161, 170, 170, 176, 182, 186, 188, 188, 220, 220, 332, 332, 336, 353, 353, 359, 363, 367, 403, 403, 448, 472], "ζ = 1/4*": [95, 95, 106, 127, 131, 142, 142, 169, 181, 183, 183, 184, 191, 202, 202, 209, 225, 225, 345, 345, 349, 350, 350, 353, 353, 367, 392, 392, 446, 456], "ζ = 1/2": [127, 127, 128, 148, 150, 161, 161, 165, 174, 174, 197, 197, 203, 207, 209, 227, 228, 228, 335, 340, 340, 346, 365, 365, 374, 374, 387, 387, 444, 447]}}, "density_of_states": {"bin_width_cm-1": 25, "percent_of_modes": [0, 0, 1, 2, 5, 9, 15, 16, 11, 1, 0, 0, 0, 10, 17, 5, 0, 3, 3]}, "mean_frequency_cm-1": 250, "mean_frequency_by_element_cm-1": {"Nb": 181, "Si": 353}, "debye_temperature_of_the_mean_frequency_K": 479, "widest_gap_cm-1": 92, "branch_groups": [{"branches": 18, "range_cm-1": [0, 232], "kinetic_energy_percent": {"Nb": 93}}, {"branches": 10, "range_cm-1": [324, 403], "kinetic_energy_percent": {"Si": 88, "Nb": 12}}, {"branches": 2, "range_cm-1": [444, 472], "kinetic_energy_percent": {"Si": 96}}], "zero_point_energy_meV_per_atom": 46.4, "vibrational_free_energy_meV_per_atom": {"50 K": 46, "100 K": 45, "200 K": 33, "298 K": 12, "600 K": -93, "1000 K": -289}, "vibrational_entropy_J_per_K_mol_atoms": {"50 K": 1.1, "100 K": 5.9, "200 K": 16.3, "298 K": 24.5, "600 K": 40.7, "1000 K": 53.2}, "isochoric_heat_capacity_J_per_K_mol_atoms": {"50 K": 3.4, "100 K": 10.9, "200 K": 18.9, "298 K": 21.8, "600 K": 24.1, "1000 K": 24.6}, "isochoric_specific_heat_at_298_K_J_per_g_K": 0.325, "mean_on_site_force_constant_N_per_m": {"Nb": 201, "Si": 215}, "rms_displacement_along_one_axis_at_298_K_Å": {"Nb": 0.059, "Si": 0.06}, "rms_displacement_along_one_axis_at_0_K_Å": {"Nb": 0.033, "Si": 0.043}, "rms_displacement_by_axis_at_298_K_Å": {"Nb": {"c": 0.058, "perpendicular to c": 0.06}, "Si": {"c": 0.062, "perpendicular to c": 0.059}}}, "ground_state": {"method": "r²SCAN", "program": "dft", "energy_above_hull_meV_per_atom": 16, "magnetic_order": "none"}, "notes_on_the_results": {"notes": ["The zone's boundary is listed only where a wave doubles the cell. The softest mode there has 89% of its kinetic energy on Nb and 11% on Si, and moves the atoms mostly perpendicular to c. Nb moves furthest."]}, "run_times": {"this_property": ["r²SCAN single point (10 atoms, 432 k-points): 13 s on 4 vCPUs (AMD EPYC).", "r²SCAN single point, 33 runs: from 12 s (10 atoms, 432 k-points) to 99 s (40 atoms, 108 k-points) on 16 vCPUs, summing to 24 min.", "phonopy, phonon spectrum and thermal properties from given force constants (10 atoms): 2 s on 4 vCPUs (AMD EPYC).", "phonopy, phonon density of states from given force constants (10 atoms): 3 s on 4 vCPUs (Intel Xeon).", "phonopy, phonon dispersion from given force constants (10 atoms): 1 s on 4 vCPUs (AMD EPYC).", "Together these used 6.4 vCPU-hours."]}}